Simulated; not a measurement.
{"formula": "Ca2PtGaO6", "space_group": "P2_1/c", "property": "lattice thermal conductivity", "of": {"temperature_K": 300}, "method": {"name": "the phonons' Boltzmann equation with three-phonon, four-phonon and isotope scattering but none by electrons, and wave-like tunnelling between branches, on forces from r²SCAN", "program": "The DFT code, phono3py 4.13 and FourPhonon 1.3, with our own scripts for the force constants", "known_error": "In our test on six metals, against the lattice's part in published calculations that have the electrons' scattering, three came within 15% and three were about 2 to 4 times too high, and four carbides and nitrides that we checked for their high values were 4 to 9 times too high."}, "notes": ["The crystal is taken as perfectly ordered, and any mixing of its elements on one kind of site, as in a solid solution, would usually lower the conductivity, and greatly if their masses differ widely.", "The conductivity is a mean over directions, for the perfect lattice as it is at 0 K, whether or not that survives to this temperature.", "The force constants were fitted to the forces in 70 randomly displaced supercells, without the long-range forces of Born charges, which need a gap.", "In r²SCAN the crystal has no gap, or one of under 0.1 eV. Heat that electrons carry, which is most of a good metal's, is left out, and so is their scattering of phonons. In our test, InAs, InSb and black phosphorus, whose calculated gaps are under 0.1 eV, came within 13% of their measured conductivities. Cu, TiC and θ-TaN came within 15% of the lattice's part in published calculations that have that scattering, but W was 4 times as high. Al was about 2 to 3.5 times as high as published even without it. TiN, HfN, TaC and NbC, which were checked for their high values, were 4 to 9 times as high as published lattice parts.", "The strongest bonds set the cubic forces' share, which says little of a loosely held atom.", "The carriers' medians are weighted by the heat that each mode carries, and that of the free path needn't be the product of the other two. These medians follow whichever modes still carry the heat, so more scattering can raise them.", "Branches are counted from the lowest at each wavevector.", "The phonons' mesh has 315 wavevectors, and a listed mode's share of the heat is that of all its equivalent wavevectors together. The modes nearest Γ also stand for the longer waves that the mesh misses, so their shares, and those of the lowest frequencies, depend on the mesh.", "Tunnelling between branches is in the conductivity, and is left out of the shares of the heat and of the medians.", "The heat capacity and the diffusivity too are the vibrations' alone.", "The supercells' electrons are smeared by 0.2 eV, which weakens any anomaly that comes from the Fermi surface.", "Wavevectors q are in the reciprocal axes of the conventional cell.", "The values leave out spin–orbit coupling."], "structure": {"cell": {"a": 5.36, "b": 5.5, "c": 9.304, "beta": 125.08}, "sites": [["Ca", "4e", 0.2364, 0.056, 0.75], ["Pt", "2a", 0, 0, 0], ["Ga", "2d", 0.5, 0, 0.5], ["O", "4e", 0.1525, 0.2015, 0.4531], ["O", "4e", 0.2526, 0.7041, 0.4517], ["O", "4e", 0.3439, 0.025, 0.2515]], "relaxed_in": "r²SCAN", "starting_structure": "a calculated one from the Alexandria database"}, "values": {"conductivity_W_per_m_K": 6.4, "conductivity_by_axis_W_per_m_K": {"a": 6.1, "b": 6.2, "c": 6.7}, "principal_conductivities_W_per_m_K": [6.1, 6.2, 6.9], "isotopically_pure_conductivity_W_per_m_K": 6.4, "conductivity_in_100_nm_grains_W_per_m_K": 4.4, "conductivity_by_axis_within_one_100_nm_grain_W_per_m_K": {"a": 4.2, "b": 4.3, "c": 4.5}, "frequency_below_which_heat_is_carried_in_100_nm_grains_cm-1": {"50%": 88, "90%": 203}, "percent_of_heat_by_the_lowest_three_branches_in_100_nm_grains": 61, "lattice_thermal_diffusivity_mm2_per_s": 2.2, "isochoric_heat_capacity_MJ_per_m3_K": 2.92, "heat_carriers": {"median_free_path_nm": 38, "median_speed_km_per_s": 3.3, "median_lifetime_ps": 10, "percent_of_heat_capacity_that_carries_half_the_heat": 0.67}, "frequency_below_which_heat_is_carried_cm-1": {"50%": 76, "90%": 177}, "percent_of_heat_by_frequency_cm-1": {"0 to 50": 20, "50 to 75": 28, "75 to 100": 23, "100 to 125": 11, "125 to 150": 5, "150 to 175": 3, "175 to 200": 3, "200 to 225": 2, "over 225": 5}, "percent_of_heat_by_branch": {"1": 19, "2": 24, "3": 29, "4": 5, "5": 5, "6": 2, "7 to 60": 15}, "modes_that_carry_the_most_heat": [{"branch": 3, "at": "q = (1/9, 0, −1/5)", "equivalent_wavevectors": 2, "frequency_cm-1": 51, "speed_km_per_s": 6.2, "lifetime_ps": 35, "percent_of_heat": 4.4}, {"branch": 3, "at": "q = (0, 1/7, 1/5)", "equivalent_wavevectors": 4, "frequency_cm-1": 82, "speed_km_per_s": 6.2, "lifetime_ps": 16, "percent_of_heat": 3.9}, {"branch": 3, "at": "q = (1/9, 0, 0)", "equivalent_wavevectors": 2, "frequency_cm-1": 54, "speed_km_per_s": 6.2, "lifetime_ps": 28, "percent_of_heat": 3.6}, {"branch": 3, "at": "q = (0, 1/7, 0)", "equivalent_wavevectors": 2, "frequency_cm-1": 55, "speed_km_per_s": 6.2, "lifetime_ps": 23, "percent_of_heat": 3.5}, {"branch": 3, "at": "q = (1/9, 1/7, −1/5)", "equivalent_wavevectors": 4, "frequency_cm-1": 76, "speed_km_per_s": 6.2, "lifetime_ps": 11, "percent_of_heat": 2.5}, {"branch": 3, "at": "q = (0, 0, 1/5)", "equivalent_wavevectors": 2, "frequency_cm-1": 57, "speed_km_per_s": 6.4, "lifetime_ps": 17, "percent_of_heat": 2.4}, {"branch": 3, "at": "q = (1/9, 1/7, 0)", "equivalent_wavevectors": 4, "frequency_cm-1": 77, "speed_km_per_s": 6.0, "lifetime_ps": 10, "percent_of_heat": 2.3}, {"branch": 2, "at": "q = (0, 1/7, 0)", "equivalent_wavevectors": 2, "frequency_cm-1": 33, "speed_km_per_s": 3.8, "lifetime_ps": 37, "percent_of_heat": 2.1}], "heat_capacity_weighted_anharmonic_linewidth_percent_of_frequency": 1.9, "cubic_forces_at_classical_thermal_displacements_percent_of_harmonic": 16, "four_phonon_percent_of_heat_carrying_phonons_scattering": 7, "tunnelling_percent_of_conductivity": 7}, "ground_state": {"method": "r²SCAN", "program": "dft", "energy_above_hull_meV_per_atom": 49, "magnetic_order": "none"}, "notes_on_the_results": {"notes": ["The direction of the lowest principal value lies along a.", "The conductivity would be 7% higher without four-phonon scattering, and unchanged in the relaxation-time approximation.", "Our own correction for the longest sound waves, which phono3py's mesh samples poorly, gives 16% of the conductivity.", "The grains' walls are taken to scatter every phonon. The conductivity in grains includes 0.45 W/(m K) of tunnelling, which was calculated again with the walls' scattering added to the modes' widths. The values by axis within one grain include tunnelling.", "Tunnelling isn't calculated again for the mean values without four-phonon scattering and with one isotope of each element, but is held at 0.45 W/(m K).", "By the fitted force constants, the lowest optical mode at Γ is 105 cm⁻¹, moving the atoms mostly along a, with 56% of its kinetic energy on Pt, 19% on O and 15% on Ca; and the lowest mode of the waves that double the cell, at q = (0, 0, 1/2), is 72 cm⁻¹, moving the atoms mostly along a, with 46% of its kinetic energy on Pt, 21% on O, 17% on Ca and 16% on Ga. A mode can be low because its atoms are heavy, so these shares needn't show which atom is held most loosely.", "A separate calculation of its harmonic spectrum, by frozen waves, found no imaginary mode at its own wavevectors."]}, "run_times": {"this_property": ["Drawing of randomly displaced supercells: 2 s on 4 vCPUs (AMD EPYC).", "r²SCAN single point, 74 runs: from 14 s (60 atoms, 30 k-points) to 2.6 min (80 atoms, 24 k-points) on 16 vCPUs, summing to 56 min.", "phono3py and FourPhonon, phonon Boltzmann transport with three-phonon scattering and randomly sampled four-phonon processes, after a fit of force constants to given forces (20 atoms, 315 three-phonon q-points): 5.5 min on 16 vCPUs (AMD EPYC).", "Together these used 17 vCPU-hours."]}}